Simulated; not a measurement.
{"formula": "Na2PbHfCl8", "space_group": "P2/m", "property": "electric field gradients and quadrupole couplings", "method": {"name": "r²SCAN+rVV10", "program": "dft", "known_error": "In our tests on 74 crystals, 83 quadrupole couplings of various elements lay typically 10% from the measured ones, and within 25% four times in five, though small ones can be far off."}, "notes": ["The gradients are for atoms at rest. Vzz is the tensor's principal value of largest size. A coupling is the size of eQVzz/h, for the isotope's tabulated quadrupole moment Q (Stone, IAEA, INDC(NDS)-0833, 2021). A site's number counts its element's sites in the structure's order.", "Spin–orbit coupling is left out, which can move the gradients at and beside Pb and Hf. In our tests it moved some heavy elements' by next to nothing, and Bi's in Bi₂Se₃ by over half.", "We haven't compared a gradient at Pb with measurement, so the known error doesn't cover it.", "The remaining notes are on the crystal's structure and ground state.", "The gap of a halide in r²SCAN+rVV10 is typically 25 to 35% too narrow, by our tests.", "With spin–orbit coupling a gap in r²SCAN+rVV10 is usually too narrow, so it needn't be nearer the real one than the gap without."], "values": {"sites": {"Na": {"Vzz_1e21_V_per_m2": 0.6, "asymmetry": 0.27, "isotope": "23Na", "quadrupole_coupling_size_MHz": 1.51, "highest_NQR_line_MHz": 0.766}, "Pb": {"Vzz_1e21_V_per_m2": -38.9, "asymmetry": 0.36}, "Hf": {"Vzz_1e21_V_per_m2": -4.29, "asymmetry": 0.3, "isotope": "177Hf", "quadrupole_coupling_size_MHz": 349, "highest_NQR_line_MHz": 74.2}, "Cl1": {"Vzz_1e21_V_per_m2": 4.45, "asymmetry": 0.58, "Vzz_axis": "towards a neighbouring Pb", "isotope": "35Cl", "quadrupole_coupling_size_MHz": 8.78, "highest_NQR_line_MHz": 4.63}, "Cl2": {"Vzz_1e21_V_per_m2": 7.82, "asymmetry": 0.3, "Vzz_axis": "towards a neighbouring Hf", "isotope": "35Cl", "quadrupole_coupling_size_MHz": 15.4, "highest_NQR_line_MHz": 7.84}, "Cl3": {"Vzz_1e21_V_per_m2": -7.24, "asymmetry": 0.6, "Vzz_axis": "at 88° to its shortest bond (to Hf)", "isotope": "35Cl", "quadrupole_coupling_size_MHz": 14.3, "highest_NQR_line_MHz": 7.57}}}, "structure": {"cell": {"a": 6.1, "b": 8.304, "c": 6.422, "beta": 91.24}, "sites": [["Na", "2i", 0, 0.249, 0], ["Pb", "1g", 0.5, 0, 0.5], ["Hf", "1h", 0.5, 0.5, 0.5], ["Cl", "2m", 0.2316, 0, 0.1511], ["Cl", "2n", 0.2632, 0.5, 0.1867], ["Cl", "4o", 0.2691, 0.2892, 0.6514]], "relaxed_in": "r²SCAN+rVV10", "starting_structure": "a calculated one from the Alexandria database"}, "ground_state": {"method": "r²SCAN+rVV10", "program": "dft", "energy_above_hull_meV_per_atom": 62, "magnetic_order": "none"}, "notes_on_the_results": {"notes": ["By Löwdin's projections, Cl1's p orbital along the axis of Vzz holds 1.79 electrons, and the two across it 1.93 each on average; Cl2's p orbital along the axis of Vzz holds 1.76 electrons, and the two across it 1.88 each on average; Cl3's p orbital along the axis of Vzz holds 1.89 electrons, and the two across it 1.77 each on average. These counts move charge from anions to cations, so they compare only between sites with like neighbours, and to about 0.03 electron. In our tests an imbalance of under 0.2 electron followed the gradient poorly."]}, "run_times": {"this_property": ["r²SCAN+rVV10 single point with electric field gradients (12 atoms, 108 k-points): 8 s on 16 vCPUs (Intel Xeon).", "r²SCAN+rVV10 single point (12 atoms, 108 k-points): 9 s on 16 vCPUs (Intel Xeon).", "Together these used 4.5 vCPU-minutes."]}}